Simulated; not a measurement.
{"formula": "Bi6MgNb3O18", "space_group": "P1", "property": "surface energy and band edges", "of": {"face": "(1 0 0)", "terminations": ["O, with Bi at 1.09 Å beneath it as cut", "O, with O at 0.29 Å, Bi at 0.45 Å and MgO2 at 1.00 Å beneath it as cut"]}, "method": {"name": "r²SCAN on a slab, with HSE06 for the band edges that are marked so", "program": "dft", "known_error": "Magnets with a gap are untested, and on ten faces of other crystals ionisation energies were on average 0.8 eV too low in r²SCAN and 0.4 eV off in HSE06, and up to 1.7 and 1.1 too low."}, "notes": ["The slab was started in the crystal's magnetic order, and no other was tried at the face.", "The band edges given are the crystal's own.", "The surface stress is rough: in our test on one face of a metal, it went from 0.8 to 1.9 N/m with the mesh and the thickness.", "The cut isn't flat, but goes round some atoms.", "The slab's two sides differ, so its energy and stress are their means, and any pair of numbers is in the order of the terminations.", "The slab's atoms weren't shaken in DFT, so any distortion that orders the orbitals at the face may have been missed. In our tests with a U on six faces whose ions have a choice of orbitals, shaking lowered two surface energies, by 12 and 23%.", "The slab is bare and stoichiometric. A learned potential (PET-OMat) chose its cut and starting positions, from which r²SCAN relaxed it, with its middle held. A reconstruction may have been missed.", "The remaining notes are on the crystal's structure and ground state.", "r²SCAN can choose the wrong magnetic order, or give one to a crystal that really has none."], "caution": "Some of these results are doubtful; see the notes after them.", "values": {"mean_surface_energy_J_per_m2": 0.86, "ionisation_energy_eV": [6.28, 6.41], "electron_affinity_eV": [5.99, 6.12], "ionisation_energy_hse06_eV": [6.82, 6.83], "electron_affinity_hse06_eV": [5.97, 5.98], "work_function_eV": [6.12, 6.25], "mean_tensile_surface_stress_averaged_over_directions_N_per_m": -0.3, "outer_atoms_move_out_from_slab_middle_A": [{"O": -0.46}, {"O": -0.1}]}, "structure": {"cell": {"a": 5.419, "b": 5.507, "c": 13.266, "alpha": 90.53, "beta": 101.63, "gamma": 89.78}, "sites": [["Bi", "1a", 0, 0, 0], ["Bi", "1a", 0.0309, 0.5197, 0.196], ["Bi", "1a", 0.2471, 0.5107, 0.623], ["Bi", "1a", 0.4319, 0.4578, 0.9973], ["Bi", "1a", 0.5773, 0.9964, 0.1995], ["Bi", "1a", 0.7494, 0.0205, 0.6192], ["Mg", "1a", 0.332, 0.072, 0.7781], ["Nb", "1a", 0.1611, 0.0618, 0.434], ["Nb", "1a", 0.6564, 0.5651, 0.4313], ["Nb", "1a", 0.8243, 0.5766, 0.7821], ["O", "1a", 0.0106, 0.3143, 0.7251], ["O", "1a", 0.0915, 0.7856, 0.7218], ["O", "1a", 0.2338, 0.2763, 0.103], ["O", "1a", 0.2595, 0.7697, 0.1037], ["O", "1a", 0.3262, 0.0966, 0.9266], ["O", "1a", 0.3262, 0.1236, 0.6029], ["O", "1a", 0.3715, 0.3675, 0.4244], ["O", "1a", 0.4616, 0.8784, 0.4325], ["O", "1a", 0.5168, 0.4064, 0.7727], ["O", "1a", 0.6661, 0.8966, 0.7709], ["O", "1a", 0.6373, 0.6094, 0.6006], ["O", "1a", 0.6685, 0.5882, 0.2958], ["O", "1a", 0.7396, 0.2764, 0.1077], ["O", "1a", 0.7705, 0.7749, 0.1086], ["O", "1a", 0.9125, 0.3148, 0.479], ["O", "1a", 0.977, 0.8007, 0.4851], ["O", "1a", 0.968, 0.5688, 0.9189], ["O", "1a", 1.0097, 0.055, 0.2988]], "relaxed_in": "r²SCAN", "starting_structure": "a guess, made by putting other elements into another crystal's structure, and relaxing or resizing it with learned potentials", "slab": {"atoms": 84, "thickness_A": 15.9, "surface_cell": {"a": 5.51, "b": 13.27, "gamma": 90.5}}}, "ground_state": {"method": "r²SCAN", "program": "dft", "energy_above_hull_meV_per_atom": 24, "magnetic_order": "ferromagnetic", "kind_of_order_is_decided_in_this_method": false}, "notes_on_the_results": {"notes": ["Relaxing moves O atoms by up to 1.7 Å, so the values are of a face that has rearranged, and may no longer end as it was cut.", "The slab has next to no gap. That may be because its faces have states of their own or charge passes between them, but also because its d or f electrons have filled other orbitals than in the crystal, so all its values are doubtful.", "HSE06 was run on a mesh that is coarse for a slab with no gap, so its band edges are less sure.", "The cut breaks 6.8 Bi–O (2.23 to 2.56 Å), 4.1 Nb–O (1.90 to 2.06 Å) and 1.4 Mg–O (2.07 Å) bonds per nm², besides 4.1 Bi–O (2.74 to 2.95 Å) contacts, for the two new faces together.", "The values leave out spin–orbit coupling, which takes the crystal's gap from 0.28 to 0.36 eV, and can move both band edges.", "Another cut of this face gives 0.82 J/m², as the mean of its two sides.", "The remaining notes are on the crystal's structure and ground state.", "The magnetic order is undecided, since the lowest states are too close to rank with confidence.", "In r²SCAN, a gap as narrow as this crystal's is often half the real one, or less."]}, "run_times": {"this_property": ["The learned potential PET-OMat, first guess at the structure, which DFT may not use (28 atoms): 7 s on 4 vCPUs (AMD EPYC).", "The learned potential PET-OMat, screening and relaxations of candidate slabs, 5 runs: from 2.0 min (at most 96 atoms, 1 face) to 6.6 min (at most 200 atoms, 5 faces) on 16 vCPUs (AMD EPYC), summing to 19 min.", "r²SCAN single point, 33 runs (spin-polarised): from 35 s (28 atoms, 16 k-points, cell with vacuum) to 23 min (112 atoms, 32 k-points, cell with vacuum) on 16 vCPUs, summing to 4.4 h.", "r²SCAN single point, 3 runs (168 atoms, 32 k-points, spin-polarised, cell with vacuum): 24 to 39 min each on 32 vCPUs (Intel Xeon), summing to 94 min.", "r²SCAN relaxation in a fixed cell, 12 runs (spin-polarised, cell with vacuum): from 82 s (28 atoms, 20 k-points, 7 steps) to 41 min (112 atoms, 15 k-points, 17 steps) on 16 vCPUs, summing to 2.2 h.", "r²SCAN relaxation in a fixed cell (168 atoms, 15 k-points, spin-polarised, cell with vacuum, 19 steps): 45 min on 32 vCPUs (Intel Xeon).", "HSE06 single point with band energies (28 atoms, 24 k-points, bands at 4 k-points, spin-polarised): 2.6 min on 16 vCPUs (Intel Xeon).", "PBEsol+U single point (28 atoms, 9 k-points, spin-polarised): 26 s on 4 vCPUs (AMD EPYC).", "HSE06 single point, 4 runs (spin-polarised): from 93 s (28 atoms, 24 k-points) to 20 min (56 atoms, 8 k-points, cell with vacuum) on 16 vCPUs, summing to 41 min.", "HSE06 single point (112 atoms, 6 k-points, spin-polarised, cell with vacuum): 31 min on 32 vCPUs (Intel Xeon).", "r²SCAN single point with band energies, 3 runs (spin-polarised): from 10 s (28 atoms, 24 k-points, bands at 1 k-point) to 21 min (84 atoms, 50 k-points, bands at 22 k-points, cell with vacuum) on 16 vCPUs, summing to 22 min.", "r²SCAN single point with band energies (168 atoms, 32 k-points, bands at 17 k-points, spin-polarised, cell with vacuum): 25 min on 32 vCPUs (Intel Xeon).", "Together these used 233 vCPU-hours.", "These runs were for 8 cuts of its faces together."]}}